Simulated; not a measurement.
{"formula": "V5Si3", "space_group": "P6_3/mcm", "property": "plasma frequency and Fermi velocity", "method": {"name": "r²SCAN", "program": "The DFT code and BoltzTraP2 26.3.1", "known_error": "In our tests on 28 metals, its plasma frequencies missed the measured ones by 13% in the median and were mostly too high, most of all in the magnets Fe and FeSn, at 1.7 and 2.6 times the measured."}, "notes": ["These are the figures of the magnetic order that is given, and can change much with that order.", "The remaining notes are on the crystal's structure and ground state.", "A real form can lie above another if it is made at high pressure or temperature. DFT can also misrank two forms, as r²SCAN puts rutile above anatase, and hcp Co above bcc.", "r²SCAN can give a metal moments that are too large, or that the real one lacks, and can choose the wrong order."], "caution": "Some of these results are doubtful; see the notes after them.", "values": {"plasma_frequency_eV": null, "rms_fermi_velocity_1e5_m_per_s": null, "resistivity_times_mean_free_path_1e-16_ohm_m2": null, "spin_polarisation_of_current_percent": null}, "structure": {"cell": {"a": 7.105, "c": 4.802}, "sites": [["V", "4d", "1/3", "2/3", 0], ["V", "6g", 0.2463, 0, 0.25], ["Si", "6g", 0.6047, 0, 0.25]], "relaxed_in": "r²SCAN", "starting_structure": "a calculated one from the Materials Project"}, "ground_state": {"method": "r²SCAN", "program": "dft", "energy_above_hull_meV_per_atom": 45, "magnetic_order": "ferrimagnetic", "kind_of_order_is_decided_in_this_method": false}, "notes_on_the_results": {"notes": ["BoltzTraP2 interpolated the bands from 1400 irreducible k-points. The sums over the Fermi surface are at 300 K, without spin–orbit coupling. The plasma frequency is Drude's, unscreened. All electrons are taken to have one mean free path λ, which isn't calculated. Correlations that make electrons heavier are left out. The figures below failed a check, so they are only a guide, and aren't given as values.", "The plasma frequency is 1.93 eV in the ab plane and 2.78 along c, with a root mean square of 2.25. The root-mean-square velocity is 2.22 × 10⁵ m/s.", "The resistivity times λ is 30.4 × 10⁻¹⁶ Ω m² in the ab plane and 17.8 along c, with a harmonic mean of 24.6.", "The mean plasma frequency is 1.49 eV for the majority spin and 1.68 eV for the minority spin, which add in squares. In these sums the two spins have 0.23 and 0.28 states per eV and atom, with root-mean-square velocities of 2.19 and 2.23 × 10⁵ m/s. With one relaxation time, the current's spin polarisation is 12%, in favour of the minority spin.", "These figures aren't settled: between the two densest k-meshes that were used, the lowest, the middle and the highest plasma frequency differ by 0.01, 0.01 and 0.33 eV, and their root mean square by 6%.", "The remaining notes are on the crystal's structure and ground state.", "The crystal lies 45 meV per atom above another structure of this formula, a measured one (COD 1539602) in space group I4/mcm.", "The magnetic order is undecided, since the lowest states are too close to rank with confidence."]}, "run_times": {"this_property": ["r²SCAN single point with band energies, 12 runs (16 atoms, 490 k-points, spin-polarised): from 23 s (bands at 48 k-points) to 96 s (bands at 467 k-points) on 16 vCPUs, summing to 11 min.", "BoltzTraP2, band interpolation and Boltzmann transport, 5 runs (16 atoms): from 6 s (24 bands, 48 irreducible k-points) to 27 s (25 bands, 1,400 irreducible k-points) on 4 vCPUs (Intel Xeon), summing to 56 s.", "Together these used 3.0 vCPU-hours."]}}